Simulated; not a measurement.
{"formula": "InNbO3", "space_group": "R-3", "property": "electric field gradients and quadrupole couplings", "method": {"name": "r²SCAN", "program": "dft", "known_error": "In our tests on 74 crystals, 83 quadrupole couplings of various elements lay typically 10% from the measured ones, and within 25% four times in five, though small ones can be far off."}, "notes": ["The gradients are for atoms at rest. Vzz is the tensor's principal value of largest size. A coupling is the size of eQVzz/h, for the isotope's tabulated quadrupole moment Q (Stone, IAEA, INDC(NDS)-0833, 2021).", "Spin–orbit coupling is left out, which can move the gradients at and beside In. In our tests it moved some heavy elements' by next to nothing, and Bi's in Bi₂Se₃ by over half.", "The remaining notes are on the crystal's structure and ground state.", "The gap of an oxide of Zn, Cd, In or tetravalent Sn in r²SCAN is often half the real one."], "caution": "The crystal's structure or ground state is in some doubt; see the notes after the results.", "values": {"sites": {"In": {"Vzz_1e21_V_per_m2": -6.69, "asymmetry": 0.0, "Vzz_axis": "along c", "isotope": "115In", "quadrupole_coupling_size_MHz": 125, "highest_NQR_line_MHz": 20.8}, "Nb": {"Vzz_1e21_V_per_m2": 3.97, "asymmetry": 0.0, "isotope": "93Nb", "quadrupole_coupling_size_MHz": 30.7, "highest_NQR_line_MHz": 5.12}, "O": {"Vzz_1e21_V_per_m2": 2.59, "asymmetry": 0.34, "isotope": "17O", "quadrupole_coupling_size_MHz": 1.6, "highest_NQR_line_MHz": 0.471}}}, "structure": {"cell": {"a": 5.294, "c": 21.86}, "sites": [["In", "6c", 0, 0, 0.1156], ["Nb", "6c", 0, 0, 0.3419], ["O", "18f", 0.003, 0.375, 0.95]], "relaxed_in": "r²SCAN", "starting_structure": "a calculated one from the Open Quantum Materials Database"}, "ground_state": {"method": "r²SCAN", "program": "dft", "energy_above_hull_meV_per_atom": 61, "magnetic_order": "none"}, "notes_on_the_results": {"notes": ["By Löwdin's projections, In's p orbital along the axis of Vzz holds 0.35 electrons, and the two across it 0.25 each on average. These counts move charge from anions to cations, so they compare only between sites with like neighbours, and to about 0.03 electron. In our tests an imbalance of under 0.2 electron followed the gradient poorly.", "The remaining notes are on the crystal's structure and ground state.", "The crystal's relaxation moved far from the starting structure."]}, "run_times": {"this_property": ["r²SCAN single point with electric field gradients (10 atoms, 196 k-points): 7 s on 4 vCPUs (AMD EPYC).", "r²SCAN single point (10 atoms, 196 k-points): 8 s on 4 vCPUs (AMD EPYC).", "Together these used 60 vCPU-seconds."]}}